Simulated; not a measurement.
{"title": "the dangling bond of (*Si)₂(*SiF)Si• taking F from ClF₃, on Si(100)-(2×1), with one F on each dimer atom", "sort": "a dangling bond's halogenation", "process": "chemical etching, by neutral molecules or atoms in a vacuum, with no ions, light or solvent", "equation": "(*Si)₂(*SiF)Si• + ClF₃(g) → (*Si)₂(*SiF)SiF + ClF₂(g)", "notation": "A star marks an atom that is bound to the rest of the solid, a dot a dangling bond, and (g) one molecule or atom in the gas.", "surface": "Si(100)-(2×1), with one F on each dimer atom. On the reacting Si atom, F was taken off, which leaves a dangling bond.", "molecules": ["ClF₃, chlorine trifluoride"], "series": [{"series": "A dangling bond takes a halogen from a molecule (the surface: Si(100)-(2×1), with one F on each dimer atom; the site: 1; the atom's end groups: none; the atom's bonds to the solid: 3)", "what_changes": "the etchant", "here": "ClF₃"}, {"series": "A dangling bond takes a halogen from a molecule (the etchant: ClF₃; the atom's end groups: none; the atom's bonds to the solid: 3)", "what_changes": "the surface and its site", "here": "Si(100)-(2×1), with one F on each dimer atom; site 1; (*Si)₂(*SiF)Si"}], "method": {"slab": "The slab was cut from the bulk crystal, with 7 atomic layers and an H-capped back. The lowest 2 layers and their H are held. For this record DFT relaxed all but the 32 held atoms of the slab's 79 (Si₅₆H₁₆F₇), in a periodic cell of 10.87 by 10.87 Å at 90° (1.18 nm²) that is 25 Å high.", "dft": "Plane-wave PAW DFT, with a cutoff of 570 eV (around which the plane waves fade out), a 2×2 mesh of k-points shifted from Γ by 0.5 and 0.5 of a step, Gaussian smearing of 0.01 eV and a dipole correction. Each gas is one molecule in a box, at the same cutoff. Structures were converged on r²SCAN+rVV10's own forces, to 0.03 eV/Å unless a doubt says otherwise, by our optimiser, in which a learned potential only chooses the next point. Each energy is then a single point with a search for lower electronic states, magnetic ones included. The values in HSE06-D3(BJ), rev-vdW-DF2 and RPBE are such single points on r²SCAN+rVV10's structures, and not those methods' own minima or saddles. RPBE has no dispersion term, so can put a state that dispersion binds, as it does a large adsorbed molecule, far too high.", "search": "Paths were searched with the potential PET-MAD (PET-MAD-S 1.6, learned from r²SCAN without spin), with D3(BJ) added. From 2 choices of reacting atoms it relaxed 80 poses with the bonds half made, tried to climb from 8 of them to saddles, and drove the bonds from 10 other starts, and found 8 paths, repeats included. One of the lowest paths was then tried in DFT. A lower path, or another reaction altogether, may exist. Any barrier between the gas and the path's start wasn't searched for in DFT. Beside those counts, a second search from 26 new starts, with another learned potential, offered DFT no further path. The lowest product was also sought by a second search, from new starts. DFT also relaxed an adsorbed form that an earlier search had met on this surface, for this step or another. That gave the adsorbed complex.", "clusters": "A value “on a cluster” is the slab's in HSE06-D3(BJ), plus the named method's less HSE06-D3(BJ)'s on H19ClF3Si13, which is cut from each structure around the reacting atoms, with H on its 19 cut bonds. A gas is its own cluster. Those runs are the DFT code's, all-electron and scalar-relativistic, with the functionals in x2c-TZVPPall with added diffuse functions, and with no counterpoise correction. Whatever the cluster leaves out, such as most of a molecule's binding by dispersion, stays the hybrid's. As a test of the cut, the change from r²SCAN+rVV10 to HSE06-D3(BJ) in the reaction energy differs by 0.03 eV between cluster and slab, or 1% of that value.", "zero_point_terms": "They are harmonic, from the vibrations of 9 atoms at and around the reacting bonds, with all the others held.", "warnings": "The optimiser's points go through the program's interface for dynamics, which can warn of a trajectory's energy whenever the search jumps to an unrelated structure. A real change of electronic state at a given structure shows against its single point, and is then listed as a doubt."}, "known_errors": ["For five abstractions of H from silanes and germane by H or Br atoms in the gas, whose measured activation energies are 0.03 to 0.22 eV, r²SCAN+rVV10 and HSE06-D3(BJ) gave no barrier, and CCSD(T) on r²SCAN+rVV10's paths was 67% too low, so all missed our mark.", "In a random 44 steps with a whole barrier, a harder search from another seed moved that by a mean 0.04 eV (3%), and lowered no highest saddle by over 0.05 eV, but in two it found only a barrier 0.3 or 0.5 eV (5 or 48%) higher. Of eight with a partial or stray path, it lowered one by 1.05 eV (75% of those barriers' mean). Of 11 with no barrier, it gave a saddle in one. ", "Energies are electronic ones, extrapolated to no smearing, with no zero-point, thermal or entropy terms and no spin–orbit coupling. They hold for this slab and coverage, and the slab's size wasn't varied for this case."], "doubts": ["Semilocal DFT spreads an unpaired electron too widely, which usually lowers a radical's barriers, and can remove them.", "Some of these results are doubtful; see the notes after them."], "reacting_bonds": {"mechanism_searched": "The reacting Si atom takes F from the molecule, whose rest leaves as a radical.", "site_and_mechanism": "directly", "bonds_to_form": ["Si49–F82"], "bonds_to_break": ["F82–Cl80"]}, "outcome": "No barrier was found along this path. DFT followed it downhill to the reacted state. It starts 0.49 eV below the reactants apart, with the gas's nearest atom 2.6 Å from one of the surface's. That took a rough scan of the bonds' lengths out of a shallow minimum, which rose by no more than 0.05 eV. The gas can also stay whole, as the adsorbed complex, and the barrier from that is unknown. The step's largest rise is from the path's end to the products apart.", "values": [{"quantity": "barrier from the path's start to its end", "definition": "No saddle was found, in r²SCAN+rVV10. The other methods didn't test that.", "eV": {"r²SCAN+rVV10": 0.0}}, {"quantity": "largest rise, with further reactions", "definition": "Each method's own largest rise from one state to a later one, between the reactants and the products, among the states that it calculated. In r²SCAN+rVV10 it's from the path's end to the products apart. It isn't that of the equation as written, since other bonds have changed too (in the path's end, Si48–F81 formed, and Cl80–F81 parted).", "eV": {"r²SCAN+rVV10": 2.15, "HSE06-D3(BJ)": 2.25, "rev-vdW-DF2": 1.93, "RPBE": 1.48, "ωB97M-V on a cluster": 2.55}, "agreement": "The slab's 3 methods with dispersion span 0.32 eV, or 15% of r²SCAN+rVV10's value.", "zero_point_term_to_add_eV": {"r²SCAN+rVV10": -0.03}}, {"quantity": "adsorption energy", "definition": "The energy of the adsorbed complex less that of the reactants apart. It's negative where the gas binds, before it reacts. Only places near the reacting sites were searched.", "eV": {"r²SCAN+rVV10": -0.55, "HSE06-D3(BJ)": -0.43, "rev-vdW-DF2": -0.47, "RPBE": 0.1, "ωB97M-V on a cluster": -0.45}, "agreement": "The slab's 3 methods with dispersion agree on the sign, and span 0.12 eV, or 22% of r²SCAN+rVV10's value. RPBE, without dispersion, has the opposite sign to r²SCAN+rVV10.", "zero_point_term_to_add_eV": {"r²SCAN+rVV10": 0.02}}, {"quantity": "reaction energy", "definition": "The energy of the products apart less that of the reactants apart. It's negative where the step releases energy. The surface after was relaxed from this path's end, and may not be in its lowest form.", "eV": {"r²SCAN+rVV10": -3.61, "HSE06-D3(BJ)": -3.55, "rev-vdW-DF2": -3.5, "RPBE": -3.48, "ωB97M-V on a cluster": -3.71}, "agreement": "The slab's 3 methods with dispersion agree on the sign, and span 0.11 eV, or 3% of r²SCAN+rVV10's value. RPBE, without dispersion, has the same sign as r²SCAN+rVV10.", "zero_point_term_to_add_eV": {"r²SCAN+rVV10": -0.03}}, {"quantity": "reaction energy before anything leaves, with further reactions", "definition": "The energy of the path's end less that of the reactants apart. It isn't that of the equation as written, since other bonds have changed too (in the path's end, Si48–F81 formed, and Cl80–F81 parted).", "eV": {"r²SCAN+rVV10": -5.77, "HSE06-D3(BJ)": -5.8, "rev-vdW-DF2": -5.43, "RPBE": -4.97, "ωB97M-V on a cluster": -6.26}, "agreement": "The slab's 3 methods with dispersion agree on the sign, and span 0.37 eV, or 6% of r²SCAN+rVV10's value. RPBE, without dispersion, has the same sign as r²SCAN+rVV10.", "zero_point_term_to_add_eV": {"r²SCAN+rVV10": 0.0}}, {"quantity": "desorption energy of what leaves, with further reactions", "definition": "The energy of the products apart less that of the path's end. It includes the surface's relaxation afterwards, and no barrier to it was searched for. It isn't that of the equation as written, since other bonds have changed too (in the path's end, Si48–F81 formed, and Cl80–F81 parted).", "eV": {"r²SCAN+rVV10": 2.15, "HSE06-D3(BJ)": 2.25, "rev-vdW-DF2": 1.93, "RPBE": 1.48, "ωB97M-V on a cluster": 2.55}, "agreement": "The slab's 3 methods with dispersion agree on the sign, and span 0.32 eV, or 15% of r²SCAN+rVV10's value. RPBE, without dispersion, has the same sign as r²SCAN+rVV10.", "zero_point_term_to_add_eV": {"r²SCAN+rVV10": -0.03}}], "notes": ["A separate search over sites and conformers found no product of this equation alone that lies more than 0.05 eV below this path's.", "HSE06-D3(BJ)'s values, and those on a cluster that build on them, are less sure, since the program warned of the path's end (dispersion reference change)."], "states": {"about": "All of these are r²SCAN+rVV10's, unless a key names another method. An atom's number is its place in the cell, and a bonded neighbour is any atom within about 1.3 times the sum of the covalent radii, which at a saddle can be a mere contact. Energies count from the surface before the step, with any arriving gas far away. Bader's charges are left out where their basins were doubtful, and on a slab with covalent bonds between like atoms, where their signs can mislead. Löwdin's are on another scale, and are too positive by the electrons that their orbitals miss, as their mean shows. Atoms' moments are Hirshfeld's. A slab's gap and edges are those of the whole thin slab at its k-points, surface states and underside included, so they aren't the material's own. Those points omit Γ, so they can overstate even the slab's gap, and serve only to compare states. Where a molecule has no bound empty level, its LUMO is a state of its box. The dipole is the whole cell's, and is positive where its positive end is on top.", "in_order": [{"state": "the surface before the step", "is": "a minimum", "bonded_neighbours_Å": {"Si49": "Si41 2.34, Si48 2.34, Si52 2.40"}, "loewdin_charges_e": {"Si49": 0.04, "mean of all atoms": 0.04}, "moments_muB": {"cell": 1.0, "Si49": 0.6}, "gap_eV": {"r²SCAN+rVV10": 1.1, "HSE06-D3(BJ)": 1.44}, "band_edges_from_the_vacuum_eV": {"r²SCAN+rVV10": {"highest_filled": -6.46, "lowest_empty": -5.36}, "HSE06-D3(BJ)": {"highest_filled": -6.73, "lowest_empty": -5.3}}, "dipole_e_Å": -0.89}, {"state": "the arriving gas", "is": "a molecule of ClF₃", "lengths_Å": {"F82–Cl80": 1.61}, "bonded_neighbours_Å": {"Cl80": "F82 1.61, F81 1.71, F83 1.71", "F82": "Cl80 1.61"}, "loewdin_charges_e": {"Cl80": 1.3, "F82": -0.25, "mean of all atoms": 0.07}, "homo_lumo_gap_eV": {"r²SCAN+rVV10": 3.45, "HSE06-D3(BJ)": 5.12}}, {"state": "the adsorbed complex", "is": "a minimum off the path, the lowest that was found with the gas whole, which may lie at another site", "energy_eV": -0.55, "lengths_Å": {"F82–Cl80": 1.61, "Cl80–F76": 2.66, "F81–Si45": 2.91}, "bonded_neighbours_Å": {"Si45": "Si54 2.35, Si53 2.35, Si38 2.36, Si33 2.37", "F76": "Si53 1.62", "Cl80": "F82 1.61, F83 1.69, F81 1.79", "F81": "Cl80 1.79", "F82": "Cl80 1.61"}, "loewdin_charges_e": {"Si45": -0.01, "F76": -0.47, "Cl80": 1.32, "F81": -0.45, "F82": -0.24, "mean of all atoms": 0.04}, "moments_muB": {"cell": 1.0, "Si49": 0.59}, "gap_eV": {"r²SCAN+rVV10": 0.97, "HSE06-D3(BJ)": 1.42}, "dipole_e_Å": -0.78}, {"state": "the path's start", "is": "a minimum", "energy_eV": -0.49, "lengths_Å": {"Si49–F82": 4.04, "F82–Cl80": 1.61}}, {"state": "the path's end", "is": "a minimum", "energy_eV": -5.77, "lengths_Å": {"Si49–F82": 1.6, "F82–Cl80": 3.46}, "bonded_neighbours_Å": {"Si49": "F82 1.60, Si41 2.35, Si48 2.38, Si52 2.41", "Cl80": "F83 1.64", "F82": "Si49 1.60"}, "loewdin_charges_e": {"Si49": 0.65, "Cl80": 0.34, "F82": -0.45, "mean of all atoms": 0.05}, "moments_muB": {"cell": 1.0, "Si36": 0.4}, "gap_eV": {"r²SCAN+rVV10": 0.58, "HSE06-D3(BJ)": 0.92}, "dipole_e_Å": -1.34, "other_bonds_since_the_reactants": "Si48–F81 formed, and Si36–Si48 and Cl80–F81 parted"}, {"state": "the surface after the step", "is": "a minimum", "lengths_Å": {"Si49–F82": 1.6}, "bonded_neighbours_Å": {"Si49": "F82 1.60, Si41 2.35, Si48 2.36, Si52 2.42", "F82": "Si49 1.60"}, "loewdin_charges_e": {"Si49": 0.69, "F82": -0.46, "mean of all atoms": 0.04}, "gap_eV": {"r²SCAN+rVV10": 1.42, "HSE06-D3(BJ)": 1.88}, "band_edges_from_the_vacuum_eV": {"r²SCAN+rVV10": {"highest_filled": -6.74, "lowest_empty": -5.32}, "HSE06-D3(BJ)": {"highest_filled": -7.12, "lowest_empty": -5.24}}, "dipole_e_Å": -1.01}, {"state": "the leaving gas", "is": "a molecule of ClF₂", "bonded_neighbours_Å": {"Cl80": "F83 1.72, F81 1.72"}, "loewdin_charges_e": {"Cl80": 0.79, "mean of all atoms": 0.05}, "moments_muB": {"molecule": 1.0, "Cl80": 0.52, "F81": 0.24, "F83": 0.24}, "homo_lumo_gap_eV": {"r²SCAN+rVV10": 1.16, "HSE06-D3(BJ)": 2.65}}]}, "structures": {"about": "Positions in Å of the reacting groups and the atoms that hold them, with the vacuum along +z. The minima and saddles are r²SCAN+rVV10's. The slab is periodic in its plane, so two bonded atoms may be printed a cell apart.", "the path's start": "Si41 4.13 6.74 13.73; Si48 1.41 4.02 13.75; Si49 3.24 4.91 14.89; Si52 4.94 3.22 14.92; Cl80 0.39 6.15 17.64; F81 0.12 5.54 15.98; F82 0.75 4.64 18.06; F83 0.67 6.64 19.24", "the path's end": "Si41 4.15 6.73 13.71; Si48 1.09 4.35 14.35; Si49 3.29 4.95 14.99; Si52 4.95 3.21 14.92; Cl80 0.15 5.23 18.20; F81 0.26 5.17 15.52; F82 3.17 5.40 16.53; F83 0.07 5.24 19.84"}, "notes_on_the_results": {"doubts": ["By the path's end, Si48–F81 formed, and Si36–Si48 and Cl80–F81 parted too. The equation doesn't show that, and the energies include it.", "The relaxation of the leaving gas ran out of steps, with a largest force of 0.06 eV/Å."]}, "run_times": ["r²SCAN+rVV10 relaxation, with the learned potential PET-MAD choosing the steps, 6 runs (79 to 83 atoms): 100 to 398 s each on 16 vCPUs (AMD EPYC, AMD EPYC 9755, Intel Xeon, Intel Xeon 6975P-C).", "r²SCAN+rVV10 single point, with a search for lower electronic states, 8 runs (79 to 83 atoms): 83 to 275 s each on 16 vCPUs (AMD EPYC, AMD EPYC 9755, Intel Xeon, Intel Xeon 6975P-C).", "search for the step's paths with the learned potential PET-MAD and D3(BJ) (83 atoms): 987 s on 16 vCPUs (Intel Xeon).", "starts for a second search with the learned potential PET-MAD and D3(BJ) (83 atoms): 228 s on 8 vCPUs (AMD EPYC).", "searches for saddles and their ends with a learned potential, and not DFT (83 atoms): 167 s on one shared H100.", "r²SCAN+rVV10 relaxation of a molecule in the DFT code, with the learned potential PET-MAD choosing the steps, 5 runs (3 to 4 atoms): 16 to 326 s each on 8 vCPUs (AMD EPYC, AMD EPYC 9755).", "r²SCAN+rVV10 single point of a molecule in the DFT code, with a search for lower electronic states, 3 runs (3 to 4 atoms): 16 to 67 s each on 8 vCPUs (AMD EPYC, AMD EPYC 9755).", "r²SCAN+rVV10 search for saddles and their ends in the DFT code, with the learned potential PET-MAD choosing the steps (83 atoms): 1,244 s on 16 vCPUs (AMD EPYC).", "search for the lowest product with the learned potential PET-MAD and D3(BJ) (83 atoms): 122 s on 16 vCPUs (AMD EPYC).", "first guesses at the step's saddles with the learned potential PET-MAD and D3(BJ) (83 atoms): 238 s on 16 vCPUs (AMD EPYC).", "relaxations with a learned potential, and not DFT (80 atoms): 14 s on one shared H100.", "checks of the proposed structures with the learned potential PET-MAD and D3(BJ) (83 atoms): 28 s on 8 vCPUs (AMD EPYC).", "rev-vdW-DF2 single point of a molecule in the DFT code, with a search for lower electronic states, 2 runs (3 to 4 atoms): 15 to 50 s each on 8 vCPUs (AMD EPYC, AMD EPYC 9755).", "RPBE single point of a molecule in the DFT code, with a search for lower electronic states, 2 runs (3 to 4 atoms): 6 to 24 s each on 8 vCPUs (AMD EPYC, AMD EPYC 9755).", "HSE06-D3(BJ) single point of a molecule in the DFT code, with a search for lower electronic states, 2 runs (3 to 4 atoms): 21 to 34 s each on 8 vCPUs (AMD EPYC 9755, Intel Xeon).", "rev-vdW-DF2 single point, with a search for lower electronic states (79 atoms): 63 s on 16 vCPUs (AMD EPYC).", "RPBE single point, with a search for lower electronic states (79 atoms): 101 s on 16 vCPUs (Intel Xeon).", "HSE06-D3(BJ) single point, with a search for lower electronic states (79 atoms): 518 s on 16 vCPUs (Intel Xeon).", "rev-vdW-DF2 single points on 3 structures in the DFT code, with a search for lower electronic states (83 atoms): 281 s on 16 vCPUs (Intel Xeon 6975P-C).", "RPBE single points on 3 structures in the DFT code, with a search for lower electronic states (83 atoms): 237 s on 16 vCPUs (Intel Xeon 6975P-C).", "HSE06-D3(BJ) single points on 3 structures in the DFT code, with a search for lower electronic states (83 atoms): 45 s on one H100.", "r²SCAN+rVV10 force constants by finite differences in the DFT code, 4 runs (79 to 83 atoms): 496 to 2,041 s each on 16 vCPUs (AMD EPYC 9755).", "r²SCAN+rVV10 force constants by finite differences in the DFT code, 2 runs (3 to 4 atoms): 137 to 232 s each on 8 vCPUs (AMD EPYC 9755, Intel Xeon).", "single points of a molecule or a capped cluster in HSE06-D3(BJ), ωB97M-V, r²SCAN+rVV10, in a triple-zeta basis, in the DFT code, 4 runs (3 to 33 atoms): 5 to 117 s each on 8 vCPUs (AMD EPYC, Intel Xeon).", "single points of a molecule or a capped cluster in HSE06-D3(BJ), ωB97M-V, r²SCAN+rVV10, in a triple-zeta basis, in the DFT code, 2 runs (36 atoms): 175 to 200 s each on 16 vCPUs (AMD EPYC 9755, Intel Xeon)."]}